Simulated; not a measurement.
{"material": "amorphous SiO₂/largely crystalline HfO₂ with an oxide layer of 75% Tb and 25% Sc", "family": "dipole layers between amorphous silica and largely crystalline hafnia", "design": {"dopant": "Sc", "codopant": "Tb", "share": 75}, "added_cations_1e14_per_cm2": {"Sc": 1.81, "Tb": 5.44}, "method": "Learned potentials made this structure. NEP89 quenched the two films, and PET-MAD relaxed them, and then, with every mass set to 25 u, melted the middle of the stack at 5000 K, held it at 3200 K for 4.5 ps, cooled it to 1400 K in 9 ps and then to 100 K, and relaxed it. r²SCAN in our DFT code at 500 eV (PAW, Γ point, dipole correction) then relaxed it for up to 12 steps, towards 0.12 eV/Å. Atoms tagged 0 stayed where the potentials put them, and those tagged 2 moved as one body. The undoped stacks' and crystalline oxides' values were calculated beforehand in our DFT code, with the same PAW files. A threshold shift is the vacuum step of a blank, which is the same stack with a layer of HfO₂, less this stack's. The learned potential is poor for open 4f shells, so it melted Y in place of Tb, and only the DFT relaxation tells the two apart. There Tb is trivalent, with its 4f electrons held in the core, so their levels are left out of the gap.", "check_against_measurements": "This method missed its check: for six elements, differences between mean shifts were 0.32 V off, where 0.25 was allowed and predicting no change gives 0.44. That supports a large change's direction, and not its size. The other quantities are unchecked. Measured with Sc alone, in other stacks: −0.05 V for a whole film of its oxide, with fixed charge taken out (Adachi et al., ECS Transactions 11(4), 157, 2007). No measured shift was compared for Tb.", "limits": "There is no silicon channel, gate metal or fixed charge, and the layer was put at the interface by hand. The potentials have no explicit long-range electrostatics. PET-MAD's energies favour large dipoles more than r²SCAN's do, so it probably exaggerates differences between layers. The slab's free faces can set its gap. The melt's height is fixed by an assumed volume for each oxide, which the added thickness mostly repeats.", "note": "This is one small glass. Its step scatters from glass to glass by 0.6 to 1.2 V, depending on the layer, so only the mean of many is a prediction. A state's shares are as our DFT code divides it among the atoms, and another division would give other shares.", "caution": "Some of these results are doubtful; see the notes after them.", "zero_of_the_shifts": "The blank only adds HfO₂ to HfO₂, which should shift nothing, yet its vacuum step lies 0.26 ± 0.05 V from that of the stack with no layer, for an unknown cause. So the zero of these shifts is unsure by about that much, and those from the blank were mostly more negative than the measured ones. This layer's mean shift is negative from the blank and positive from the stack with no layer, so the calculation doesn't show which way it moves a threshold.", "threshold_shift_of_all_cells_V": {"mean": -0.254, "standard_error": 0.078, "cells": 127, "mean_from_the_stack_with_no_layer": 0.014}, "r2SCAN": {"vacuum_step_hafnia_less_silica_eV": -0.734, "slab_gap_eV": 4.308, "highest_filled_state_shares": {"O": 0.95, "Si": 0.0, "Hf": 0.05, "Tb": 0.0, "Sc": 0.0}, "lowest_empty_state_shares": {"O": 0.43, "Si": 0.0, "Hf": 0.47, "Tb": 0.06, "Sc": 0.04}, "threshold_shift_V": -0.04, "largest_force_left_eV_per_angstrom": 0.107, "dopants": {"Sc": {"effective_coordination_number": 5.0, "oxygen_bond_angstrom": 2.084, "share_of_its_oxygens_on_Si": 0.3, "share_of_its_oxygens_on_Hf": 0.7}, "Tb": {"effective_coordination_number": 5.74, "oxygen_bond_angstrom": 2.318, "share_of_its_oxygens_on_Si": 0.44, "share_of_its_oxygens_on_Hf": 0.6}}, "Si_O_Si_bridges": 42, "oxygens_on_one_Si": 12, "O_O_bonds": 0}, "structure_from_the_learned_potentials": {"cell_angstrom": [10.5, 10.5, 29.0], "elements": "O O O O O O Si O O O O Si O Si O O O O O O Si Si O O O Si O O Si Si O O Si O O O Si Si O O O Si O Si O Si O O O O O Si Si Si O O Si Si O Si O Si O Si O O O Si O O O Si O O O Hf O O O Hf Hf Hf O O O Hf Hf O O O O O O O O O O O Hf O O Hf O Hf O Hf O O Hf Hf O O Hf O O Hf Hf Hf O O O O O Hf Hf Hf O O O O O O Hf O O O Hf Hf O O Hf Hf O O O O Tb Tb Tb Sc Tb O Tb Tb O O O O O O O O Sc O", "tags": "10001101011011010100010001101011110100110100101110011000110110110010001012112222121121221212222111111221211221212112211222212111121221121112221211111111111111111111", "positions_angstrom": [[6.948, 10.048, 13.26], [0.661, 9.747, 8.18], [6.392, 0.08, 5.915], [7.056, 6.276, 7.805], [9.039, 0.919, 11.674], [6.51, 4.59, 9.726], [3.548, 4.322, 8.426], [0.289, 0.387, 15.473], [1.014, 5.761, 5.557], [0.766, 1.136, 10.135], [2.997, 7.308, 10.974], [2.032, 4.522, 5.856], [5.469, 6.575, 11.252], [6.448, 9.534, 9.934], [0.21, 8.219, 6.062], [8.524, 2.207, 9.501], [8.786, 9.761, 6.905], [3.909, 5.256, 9.669], [6.623, 9.384, 8.329], [3.448, 2.837, 9.074], [7.683, 5.137, 8.736], [4.479, 7.877, 11.344], [4.848, 4.446, 7.457], [6.923, 8.059, 5.979], [3.56, 4.6, 5.204], [10.353, 6.091, 9.548], [4.982, 4.039, 11.799], [0.083, 6.417, 7.968], [1.521, 10.357, 9.447], [8.781, 2.547, 7.929], [7.462, 8.721, 10.944], [1.291, 7.783, 12.899], [1.521, 0.689, 14.411], [1.822, 2.226, 14.892], [0.452, 0.403, 5.801], [0.787, 0.737, 12.918], [10.4, 6.648, 6.358], [6.131, 1.59, 6.482], [0.721, 4.88, 10.201], [4.464, 8.529, 12.805], [1.228, 3.154, 5.407], [0.606, 4.485, 11.82], [7.602, 1.926, 7.041], [0.953, 1.858, 6.368], [0.276, 7.368, 10.466], [5.069, 4.354, 5.85], [8.771, 5.825, 9.732], [4.971, 8.987, 10.266], [7.168, 2.634, 11.931], [2.431, 1.623, 6.977], [10.278, 2.245, 7.422], [0.118, 1.418, 11.602], [7.802, 1.623, 10.839], [3.51, 1.493, 8.17], [5.62, 2.829, 5.53], [5.017, 1.381, 7.636], [7.696, 8.804, 12.559], [6.009, 3.346, 12.849], [8.871, 6.285, 5.872], [5.229, 5.114, 10.606], [0.01, 2.985, 11.818], [7.275, 6.494, 6.213], [6.595, 4.429, 13.91], [1.553, 7.938, 11.287], [2.263, 4.556, 7.468], [8.531, 4.134, 7.797], [6.658, 0.597, 10.344], [10.399, 9.663, 6.734], [6.222, 5.468, 5.458], [3.064, 0.186, 8.979], [1.652, 9.441, 10.751], [7.186, 9.444, 6.794], [6.185, 2.571, 17.817], [4.041, 10.203, 23.784], [3.959, 3.873, 16.654], [9.217, 7.843, 19.648], [9.277, 2.556, 21.782], [7.537, 7.763, 23.738], [7.543, 10.205, 23.786], [5.788, 3.804, 23.366], [5.879, 3.203, 19.762], [7.54, 1.145, 22.261], [9.274, 9.085, 12.954], [0.246, 9.113, 19.581], [4.038, 2.51, 23.733], [0.845, 0.27, 18.592], [4.043, 6.39, 22.26], [9.29, 0.026, 21.972], [3.916, 3.716, 19.287], [4.037, 4.953, 23.792], [5.029, 9.177, 18.818], [2.283, 2.55, 21.781], [0.543, 4.95, 23.796], [9.285, 7.804, 21.781], [5.792, 0.027, 21.969], [5.922, 5.241, 18.92], [1.035, 4.502, 16.03], [7.205, 5.173, 16.467], [3.978, 5.323, 18.1], [3.981, 6.078, 14.473], [0.465, 6.638, 20.228], [5.793, 9.055, 23.358], [5.786, 2.553, 21.778], [0.184, 2.638, 16.363], [7.538, 4.955, 23.796], [9.187, 2.368, 19.564], [4.94, 8.551, 15.356], [0.533, 2.508, 23.737], [9.287, 3.805, 23.371], [5.857, 7.49, 19.472], [5.792, 5.274, 21.976], [7.841, 3.875, 19.85], [7.54, 6.393, 22.266], [4.729, 1.381, 19.519], [4.438, 0.404, 16.817], [2.294, 9.052, 23.359], [0.544, 6.387, 22.264], [8.052, 5.18, 18.263], [1.854, 1.818, 17.682], [2.299, 7.799, 21.774], [7.533, 2.512, 23.739], [4.047, 7.761, 23.732], [9.291, 5.278, 21.984], [2.049, 7.701, 19.695], [4.04, 1.141, 22.259], [9.819, 7.149, 13.426], [7.574, 8.834, 18.987], [7.54, 1.309, 20.021], [4.969, 7.05, 17.525], [0.548, 7.758, 23.731], [7.583, 7.36, 13.361], [2.292, 5.272, 21.974], [9.291, 9.056, 23.364], [0.437, 1.39, 20.151], [9.472, 6.626, 18.029], [0.541, 10.199, 23.789], [3.844, 2.113, 17.819], [3.9, 8.814, 17.086], [3.967, 6.779, 20.085], [2.288, 0.024, 21.97], [0.539, 1.14, 22.263], [2.289, 3.804, 23.366], [2.388, 9.337, 18.433], [5.793, 7.802, 21.774], [9.679, 1.129, 17.891], [9.079, 2.555, 15.19], [5.17, 0.06, 14.471], [8.792, 0.465, 14.385], [2.811, 4.206, 14.564], [3.095, 7.912, 14.238], [6.083, 6.438, 14.859], [9.984, 5.44, 12.499], [6.949, 3.024, 15.732], [6.475, 0.245, 18.284], [7.058, 0.692, 15.758], [9.483, 3.678, 17.912], [2.191, 6.286, 18.244], [10.068, 7.037, 15.278], [5.306, 2.288, 13.888], [2.802, 10.218, 14.404], [2.333, 7.803, 16.111], [1.954, 4.547, 12.661], [0.737, 6.399, 16.696], [7.659, 6.534, 20.106]]}, "structure_after_r2SCAN": {"cell_angstrom": [10.5, 10.5, 29.0], "elements": "O O O O O O Si O O O O Si O Si O O O O O O Si Si O O O Si O O Si Si O O Si O O O Si Si O O O Si O Si O Si O O O O O Si Si Si O O Si Si O Si O Si O Si O O O Si O O O Si O O O Hf O O O Hf Hf Hf O O O Hf Hf O O O O O O O O O O O Hf O O Hf O Hf O Hf O O Hf Hf O O Hf O O Hf Hf Hf O O O O O Hf Hf Hf O O O O O O Hf O O O Hf Hf O O Hf Hf O O O O Tb Tb Tb Sc Tb O Tb Tb O O O O O O O O Sc O", "tags": "10001101011011010100010001101011110100110100101110011000110110110010001012112222121121221212222111111221211221212112211222212111121221121112221211111111111111111111", "positions_angstrom": [[7.151, 9.99, 13.141], [0.661, 9.747, 8.18], [6.392, 0.08, 5.915], [7.056, 6.276, 7.805], [9.061, 0.846, 11.619], [6.503, 4.539, 9.678], [3.548, 4.322, 8.426], [0.65, 0.15, 15.496], [1.014, 5.761, 5.557], [0.797, 1.076, 10.144], [3.072, 7.261, 10.965], [2.032, 4.522, 5.856], [5.547, 6.563, 11.145], [6.449, 9.518, 9.904], [0.21, 8.219, 6.062], [8.554, 2.165, 9.48], [8.786, 9.761, 6.905], [3.903, 5.271, 9.649], [6.623, 9.384, 8.329], [3.448, 2.837, 9.074], [7.683, 5.137, 8.736], [4.559, 7.861, 11.228], [4.848, 4.446, 7.457], [6.923, 8.059, 5.979], [3.56, 4.6, 5.204], [10.349, 6.004, 9.52], [4.979, 4.024, 11.74], [0.083, 6.417, 7.968], [1.538, 10.319, 9.435], [8.781, 2.547, 7.929], [7.473, 8.65, 10.829], [1.364, 7.69, 12.836], [1.701, 0.533, 14.271], [1.992, 2.103, 14.582], [0.452, 0.403, 5.801], [0.731, 0.526, 12.913], [10.4, 6.648, 6.358], [6.131, 1.59, 6.482], [0.656, 4.717, 10.087], [4.632, 8.582, 12.641], [1.228, 3.154, 5.407], [0.68, 4.365, 11.722], [7.602, 1.926, 7.041], [0.953, 1.858, 6.368], [0.337, 7.229, 10.47], [5.069, 4.354, 5.85], [8.758, 5.822, 9.738], [4.959, 8.957, 10.116], [7.226, 2.635, 11.827], [2.431, 1.623, 6.977], [10.278, 2.245, 7.422], [0.136, 1.306, 11.608], [7.839, 1.564, 10.802], [3.51, 1.493, 8.17], [5.62, 2.829, 5.53], [5.017, 1.381, 7.636], [7.812, 8.72, 12.421], [6.067, 3.324, 12.72], [8.871, 6.285, 5.872], [5.242, 5.102, 10.549], [0.131, 2.859, 11.879], [7.275, 6.494, 6.213], [6.681, 4.379, 13.762], [1.61, 7.856, 11.239], [2.263, 4.556, 7.468], [8.531, 4.134, 7.797], [6.654, 0.566, 10.348], [10.399, 9.663, 6.734], [6.222, 5.468, 5.458], [3.064, 0.186, 8.979], [1.679, 9.35, 10.691], [7.186, 9.444, 6.794], [6.311, 2.392, 17.479], [4.294, 9.946, 23.347], [4.128, 3.72, 16.349], [9.454, 7.647, 19.233], [9.53, 2.3, 21.345], [7.79, 7.506, 23.301], [7.796, 9.949, 23.349], [6.041, 3.547, 22.929], [6.078, 3.034, 19.405], [7.793, 0.889, 21.824], [9.412, 8.953, 12.704], [0.453, 8.882, 18.961], [4.292, 2.254, 23.296], [0.962, 0.067, 17.951], [4.296, 6.134, 21.823], [9.543, -0.23, 21.535], [4.116, 3.573, 18.973], [4.291, 4.697, 23.355], [5.271, 8.966, 18.467], [2.536, 2.293, 21.344], [0.796, 4.693, 23.359], [9.538, 7.547, 21.344], [6.045, -0.229, 21.532], [6.146, 5.062, 18.556], [1.263, 4.466, 15.602], [7.497, 4.977, 16.21], [4.186, 5.171, 17.781], [4.136, 5.999, 14.231], [0.722, 6.465, 19.81], [6.046, 8.799, 22.921], [6.039, 2.297, 21.341], [0.455, 2.681, 16.049], [7.791, 4.698, 23.359], [9.417, 2.095, 19.176], [5.143, 8.458, 15.092], [0.786, 2.251, 23.3], [9.54, 3.548, 22.934], [6.117, 7.276, 19.068], [6.045, 5.018, 21.539], [8.051, 3.614, 19.472], [7.793, 6.137, 21.829], [4.898, 1.203, 19.203], [4.571, 0.265, 16.495], [2.547, 8.796, 22.922], [0.797, 6.131, 21.826], [8.33, 4.975, 17.983], [1.973, 1.787, 17.34], [2.552, 7.543, 21.337], [7.786, 2.255, 23.302], [4.3, 7.504, 23.295], [9.544, 5.021, 21.547], [2.26, 7.586, 19.295], [4.293, 0.885, 21.822], [9.877, 7.044, 13.279], [7.794, 8.577, 18.542], [7.756, 1.06, 19.65], [5.227, 6.844, 17.082], [0.802, 7.502, 23.293], [7.68, 7.294, 13.243], [2.545, 5.015, 21.536], [9.544, 8.8, 22.927], [0.652, 1.063, 19.657], [9.735, 6.4, 17.67], [0.794, 9.942, 23.352], [4.0, 1.96, 17.537], [4.112, 8.693, 16.8], [4.199, 6.576, 19.65], [2.541, -0.233, 21.533], [0.792, 0.883, 21.826], [2.542, 3.547, 22.929], [2.65, 9.295, 18.117], [6.046, 7.546, 21.337], [9.651, 0.873, 17.531], [9.322, 2.339, 14.926], [5.286, -0.033, 14.21], [9.04, 0.194, 14.406], [3.18, 4.011, 14.168], [3.237, 7.804, 13.982], [6.211, 6.376, 14.822], [10.076, 5.29, 12.455], [7.179, 2.885, 15.467], [6.726, 0.074, 17.891], [7.223, 0.53, 15.594], [9.81, 3.513, 17.614], [2.436, 6.208, 17.832], [10.158, 7.146, 15.123], [5.307, 2.274, 13.722], [2.981, 10.103, 14.106], [2.484, 7.781, 15.808], [2.11, 4.515, 12.388], [0.955, 6.326, 16.35], [7.925, 6.296, 19.697]]}, "notes_on_the_results": {"known_limit": "Where our DFT code holds a lanthanide's 4f shell in the core, it uses pslibrary's PAW files with an added f projector. That projector was set by agreement with VASP, so a repeat in VASP isn't wholly independent. "}, "run_times": ["melt and quench of 2 cells with the learned potential PET-MAD, 64 runs (164 atoms): 1,965 to 4,419 s each on 4 vCPUs (AMD EPYC, Intel Xeon).", "r²SCAN relaxation in our DFT code, 128 runs (164 atoms): 109 to 863 s each on 16 vCPUs (AMD EPYC, Intel Xeon).", "HSE06 single point in our DFT code, 4 runs (164 atoms): 542 to 845 s each on 16 vCPUs (AMD EPYC, Intel Xeon)."]}